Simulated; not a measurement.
{"property": "how strain changes a hop's barrier", "host": "fcc Ir", "formula": "Ir", "defect": "Si on a site of Ir paired with a vacancy of Ir", "symbol": "Si_Ir–v_Ir", "method": "Plane-wave PAW DFT, in a supercell of 108 sites with 4×4×4 k-points, Methfessel–Paxton smearing of 0.2 eV and the defect's own symmetry, at 0 K and without vibrations, dispersion or spin–orbit coupling. The starts are the lowest form and the highest saddle of the lowest path for long-range travel that a search with elastic bands had found in r²SCAN, without strain and with an older build. That path keeps the vacancy within 3.9 Å of the guest. PBEsol relaxed the atoms to 0.005 eV/Å without strain, and to 0.01 at each strain of the series. The saddle, to twice those forces, came from a minimum-mode search on 2×2×2 k-points that tested its curvature and order once but not its ends, and was mostly followed by relaxations across that mode and our own Newton steps along it. r²SCAN and RPBE each moved the atoms again, without strain. Each method has its own lattice and elastic constants, and its cutoff's middle is 390 eV in PBEsol, 570 eV in r²SCAN and 390 eV in RPBE. Each relaxed cell was searched for lower electronic states of that symmetry. A strained one starts from the unstrained structure and magnetic order, so another form may come lower under strain. Dipoles come from the stress less the perfect supercell's, averaged over the defect's own symmetry.", "known_error": "This kind missed its check against measurements. The main methods missed five measured migration volumes, all small and four of them in metals, by 93% of their mean size on average, and one in its sign. PBEsol came within 15% on average of ten activation volumes of diffusion in Cu, Ag, Au and Al, but those are mostly the vacancy's formation. Five interstitials' anisotropies at rest in bcc metals came within 4% on average, though four were measured only as one range. No compound or saddle's anisotropy was checked. The k-mesh suits the barrier and the migration volume, in which its error mostly cancels, but is coarse for each state's own relaxation volume and dipole. ", "definitions": "Strain and stress are positive in tension. The conventional cell's a lies along x and its b in the plane of x and y, and tensors are listed as xx, yy, zz, yz, xz and xy. The elastic dipole is minus the formation energy's slope in the strain, with the atoms' chemical potentials fixed. The relaxation volume is that energy's slope in the pressure, where 1 Å³ is 6.24 meV/GPa. It's the crystal's change of volume at a fixed number of sites. An atom's listed neighbours are only its nearest, and may leave out bonds that are over about a tenth longer. So these volumes and the series leave out the new site that a vacancy's atom may take elsewhere, which its formation volume and enthalpy would include. The barrier is the saddle's energy over the lowest form's, which needn't lie beside it, and leaves out the defect's formation. The migration dipole is the saddle's less the mean over the lowest form's orientations, and a positive migration volume means that pressure raises the barrier. Under biaxial strain the crystal is a film on the named plane with a free face, and under uniaxial stress a bar along the named direction with free sides, both by linear elasticity. Slopes are for the printed orientation under each equivalent plane or direction. The series takes at each sign the one that lowers the energy most, as if the defect could turn, and does so for the form and the saddle separately, so it gives the easiest copy of this hop, which needn't be enough for long-range travel. The barrier's slopes hold only while a strain splits the lowest form's orientations by less than kT.", "notes": [], "host_crystal": {"space_group": "Fm-3m", "a_b_c_Å": {"PBEsol": [3.83, 3.83, 3.83], "r²SCAN": [3.845, 3.845, 3.845], "RPBE": [3.886, 3.886, 3.886]}, "volume_per_atom_Å3": {"PBEsol": 14.05, "r²SCAN": 14.21, "RPBE": 14.67}, "bulk_modulus_GPa": {"PBEsol": 387, "r²SCAN": 378, "RPBE": 332}, "elastic_constants_in_PBEsol_GPa": {"C11": 649, "C12": 257, "C44": 286}}, "lowest_form": {"structure_in_PBEsol": {"point_group_within_0.04_Å": "mm2", "in_words": "One Si has 10 Ir at 2.56 to 2.81 Å, and lies 0.23 Å from a site of Ir, which in the perfect crystal has 12 neighbours at a mean 2.71 Å. A site of Ir, which in the perfect crystal has 12 neighbours at a mean 2.71 Å, is empty, with 1 Si at 2.48 Å and 11 Ir at 2.67 to 2.68 Å from its middle.", "nearest_atoms_Å": ["Si -0.88 -0.88 0.00", "Ir 0.86 -1.01 1.88", "Ir 0.86 -1.01 -1.88", "Ir -1.01 0.86 1.88", "Ir -1.01 0.86 -1.88", "Ir -1.01 2.76 0.00", "Ir 0.88 2.77 1.89", "Ir 2.77 0.88 1.89", "Ir 2.76 -1.01 0.00", "Ir 0.88 2.77 -1.89", "Ir 2.77 0.88 -1.89", "Ir 2.77 2.77 0.00", "Ir -2.93 0.87 0.00", "Ir 0.87 -2.93 0.00", "Ir -1.04 -2.94 -1.90", "Ir -2.94 -1.04 1.90", "Ir -1.04 -2.94 1.90", "Ir -2.94 -1.04 -1.90"]}, "Bader_charges_and_volumes_in_PBEsol": "Si +1.02 e and 10.2 Å³", "elastic_dipole_eV": {"PBEsol": [-15.5, -15.5, -16.6, 0.0, 0.0, -0.2], "r²SCAN": [-15.6, -15.6, -17.0, 0.0, 0.0, -0.2], "RPBE": [-13.8, -13.8, -15.0, 0.0, 0.0, -0.1]}, "relaxation_volume_Å3": {"PBEsol": -6.6, "r²SCAN": -6.8, "RPBE": -6.8}}, "saddle": {"structure_in_PBEsol": {"point_group_within_0.04_Å": "m", "in_words": "One Si has 1 Ir at 2.27 Å and 7 Ir at 2.43 to 2.69 Å, and lies 0.38 Å from a site of Ir, which in the perfect crystal has 12 neighbours at a mean 2.71 Å. One Ir lies between the sites, with 1 Si at 2.27 Å, 2 Ir at 2.47 to 2.52 Å and 3 Ir at 2.69 to 2.76 Å. A site of Ir, which in the perfect crystal has 12 neighbours at a mean 2.71 Å, is empty, with 10 Ir at 2.63 to 2.79 Å and 1 Si at 3.03 Å from its middle. A second has the same distances.", "nearest_atoms_Å": ["Si -0.71 -1.64 0.71", "Ir 0.07 0.35 -0.07", "Ir -2.57 -3.20 0.63", "Ir -0.63 -3.20 2.57", "Ir 1.34 -1.34 -1.34", "Ir -0.66 2.65 0.66", "Ir 1.30 -3.18 0.63", "Ir -0.63 -3.18 -1.30", "Ir -2.53 -1.26 2.53", "Ir 1.27 -1.22 2.49", "Ir -2.49 -1.22 -1.27", "Ir 1.26 0.64 -3.15", "Ir 3.15 0.64 -1.26", "Ir 3.17 0.65 2.52", "Ir -2.52 0.65 -3.17", "Ir -2.52 0.68 0.62", "Ir -0.62 0.68 2.52", "Ir 3.18 2.54 0.64", "Ir -0.64 2.54 -3.18", "Ir 1.26 2.53 -1.26"]}, "Bader_charges_and_volumes_in_PBEsol": "Si +1.47 e and 7.6 Å³; Ir -0.40 e and 18.2 Å³", "elastic_dipole_eV": {"PBEsol": [-12.7, -3.1, -12.7, 3.8, -1.4, -3.8], "r²SCAN": [-12.1, -3.0, -12.1, 3.7, -1.4, -3.7], "RPBE": [-10.7, -2.4, -10.7, 3.4, -1.4, -3.4]}, "relaxation_volume_Å3": {"PBEsol": -3.9, "r²SCAN": -3.8, "RPBE": -3.8}}, "hop": {"largest_moves_between_its_ends": "Ir by (1.9, 0.0, 1.9) Å", "barrier_eV": {"PBEsol": 1.85, "r²SCAN": 1.7, "RPBE": 1.58}, "migration_dipole_eV": {"PBEsol": [3.2, 12.8, 3.2, 3.8, -1.4, -3.8], "r²SCAN": [4.0, 13.0, 4.0, 3.7, -1.4, -3.7], "RPBE": [3.5, 11.8, 3.5, 3.4, -1.4, -3.4]}, "migration_volume_Å3": {"PBEsol": 2.6, "r²SCAN": 3.0, "RPBE": 3.0}, "slopes_of_the_barrier": {"meV_per_%_of_biaxial_strain": {"(1 1 1), (1 -1 1)": {"PBEsol": -109, "r²SCAN": -118, "RPBE": -108}, "(1 -1 -1)": {"PBEsol": -5, "r²SCAN": -15, "RPBE": -12}, "(1 1 -1)": {"PBEsol": -156, "r²SCAN": -164, "RPBE": -149}}, "meV_per_%_of_strain_under_uniaxial_stress": {"[1 0 0], [0 0 1]": {"PBEsol": 13, "r²SCAN": 8, "RPBE": 7}, "[0 1 0]": {"PBEsol": -110, "r²SCAN": -108, "RPBE": -99}}}, "classical_rates_with_an_assumed_prefactor_of_1e13_per_s": {"at_400_°C": {"log10_of_hops_per_s": {"PBEsol": -0.9, "r²SCAN": 0.3, "RPBE": 1.2}, "factor_at_1_GPa_of_pressure": {"PBEsol": 0.75, "r²SCAN": 0.73, "RPBE": 0.72}, "range_of_the_methods_in_decades": 2.1}}}, "agreement_of_the_methods": "Each of the defect's volumes and slopes has 3 methods. Of the 8 that aren't close to zero, they agree on every sign, and their range is a median 9% of the largest size.", "series_in_PBEsol": {"hydrostatic_pressure": {"volume_change_%": [-1.5, 0.0, 1.5], "pressure_GPa": [6.04, 0.0, -5.57], "lowest_form": {"mean_distance_from_Si_to_its_10_nearest_Ir_Å": [2.671, 2.688, 2.708], "mean_distance_from_an_empty_site_of_Ir_to_its_neighbours_Å": [2.639, 2.655, 2.67]}, "saddle": {"mean_distance_from_Si_to_its_5_nearest_Ir_Å": [2.434, 2.44, 2.446], "mean_distance_from_an_empty_site_of_Ir_to_its_neighbours_less_any_that_has_left_its_site_Å": [2.711, 2.728, 2.745]}, "barrier_eV": [1.95, 1.855, 1.759]}, "biaxial_strain_on_(1 1 1)_unless_another_is_named": {"strain_%": [-2.0, -1.0, 0.0, 1.0, 2.0], "stress_GPa": [-19.63, -9.21, 0.0, 8.11, 15.22], "volume_change_per_unit_strain": 1.49, "lowest_form": {"plane": ["(1 -1 -1)", "(1 -1 -1)", null, "(1 1 1)", "(1 1 1)"], "mean_distance_from_Si_to_its_10_nearest_Ir_Å": [2.661, 2.674, 2.688, 2.711, 2.739], "mean_distance_from_an_empty_site_of_Ir_to_its_neighbours_Å": [2.626, 2.64, 2.655, 2.669, 2.682]}, "saddle": {"plane": ["(1 -1 -1)", "(1 -1 -1)", null, "(1 1 -1)", "(1 1 -1)"], "mean_distance_from_Si_to_its_5_nearest_Ir_Å": [2.404, 2.423, 2.44, 2.44, 2.44], "mean_distance_from_an_empty_site_of_Ir_to_its_neighbours_less_any_that_has_left_its_site_Å": [2.696, 2.712, 2.728, 2.744, 2.761]}, "barrier_eV": [1.841, 1.855, 1.855, 1.697, 1.534]}, "uniaxial_stress_along_[1 0 0]_unless_another_is_named": {"strain_%": [-1.0, 0.0, 1.0], "stress_GPa": [-5.1, 0.0, 4.96], "volume_change_per_unit_strain": 0.43, "lowest_form": {"direction": ["[0 0 1]", null, "[1 0 0]"], "mean_distance_from_Si_to_its_10_nearest_Ir_Å": [2.677, 2.688, 2.691], "mean_distance_from_an_empty_site_of_Ir_to_its_neighbours_Å": [2.651, 2.655, 2.659]}, "saddle": {"direction": ["[1 0 0]", null, "[0 1 0]"], "mean_distance_from_Si_to_its_5_nearest_Ir_Å": [2.444, 2.44, 2.451], "mean_distance_from_an_empty_site_of_Ir_to_its_neighbours_less_any_that_has_left_its_site_Å": [2.723, 2.728, 2.733]}, "barrier_eV": [1.848, 1.855, 1.751]}}, "run_times": ["PBEsol relaxation and search for lower states of the perfect supercell, in the DFT code (108 atoms): 64 s on 32 vCPUs (AMD EPYC).", "PBEsol relaxation and search for lower states, in the DFT code (107 atoms): 438 s on 32 vCPUs (AMD EPYC).", "PBEsol relaxations and searches for lower states under strain of the perfect supercell, in the DFT code, 7 runs (108 atoms): 132 to 537 s each on 32 vCPUs (AMD EPYC).", "PBEsol relaxations and searches for lower states under strain, in the DFT code, 3 runs (107 atoms): 864 to 2,800 s each on 32 vCPUs (AMD EPYC).", "PBEsol saddle search, in the DFT code (107 atoms): 433 s on 32 vCPUs (AMD EPYC).", "PBEsol saddle search and search for lower states, in the DFT code (107 atoms): 561 s on 32 vCPUs (AMD EPYC).", "PBEsol saddle searches and searches for lower states under strain, in the DFT code, 3 runs (107 atoms): 1,082 to 2,470 s each on 32 vCPUs (AMD EPYC, Intel Xeon).", "r²SCAN relaxation and search for lower states of the perfect supercell, in the DFT code (108 atoms): 136 s on 32 vCPUs (AMD EPYC).", "r²SCAN relaxation and search for lower states, in the DFT code (107 atoms): 957 s on 32 vCPUs (AMD EPYC).", "r²SCAN saddle search and search for lower states, in the DFT code (107 atoms): 1,921 s on 32 vCPUs (AMD EPYC).", "RPBE relaxation and search for lower states of the perfect supercell, in the DFT code (108 atoms): 66 s on 32 vCPUs (AMD EPYC).", "RPBE relaxation and search for lower states, in the DFT code (107 atoms): 468 s on 32 vCPUs (AMD EPYC).", "RPBE saddle search and search for lower states, in the DFT code (107 atoms): 612 s on 32 vCPUs (AMD EPYC)."]}